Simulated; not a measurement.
{"formula": "LiSrGaN2", "space_group": "C2/m", "property": "lattice thermal conductivity", "of": {"temperature_K": 300}, "method": {"name": "the phonons' Boltzmann equation with three-phonon, four-phonon and isotope scattering, and wave-like tunnelling between branches, on forces from r²SCAN", "program": "The DFT code, phono3py 4.13 and FourPhonon 1.3, with our own scripts for the force constants", "known_error": "In our test of r²SCAN near 300 K on 44 crystals that are bonded in three dimensions, it lay typically 13% above single crystals' measured values and 50% above polycrystals', and one in ten was off by a factor of 2."}, "notes": ["The conductivity is a mean over directions, for the perfect lattice as it is at 0 K, whether or not that survives to this temperature.", "The force constants were fitted to the forces in 70 randomly displaced supercells, with Born charges found by perturbation theory with r²SCAN.", "The strongest bonds set the cubic forces' share, which says little of a loosely held atom.", "The carriers' medians are weighted by the heat that each mode carries, and that of the free path needn't be the product of the other two. These medians follow whichever modes still carry the heat, so more scattering can raise them.", "Branches are counted from the lowest at each wavevector.", "The phonons' mesh has 210 wavevectors, and a listed mode's share of the heat is that of all its equivalent wavevectors together. The modes nearest Γ also stand for the longer waves that the mesh misses, so their shares, and those of the lowest frequencies, depend on the mesh.", "Tunnelling between branches is in the conductivity, and is left out of the shares of the heat and of the medians.", "An element's sites are numbered in the order in which the structure lists them.", "Wavevectors q are in the reciprocal axes of the conventional cell.", "The remaining notes are on the crystal's structure and ground state.", "The gap in r²SCAN is typically 20 to 30% too narrow, by our tests."], "values": {"conductivity_W_per_m_K": 2.8, "conductivity_by_axis_W_per_m_K": {"a": 3.0, "b": 2.6, "c": 2.6}, "isotopically_pure_conductivity_W_per_m_K": 2.8, "conductivity_in_100_nm_grains_W_per_m_K": 2.0, "conductivity_by_axis_within_one_100_nm_grain_W_per_m_K": {"a": 2.2, "b": 1.9, "c": 2.0}, "frequency_below_which_heat_is_carried_in_100_nm_grains_cm-1": {"50%": 63, "90%": 181}, "percent_of_heat_by_the_lowest_three_branches_in_100_nm_grains": 56, "lattice_thermal_diffusivity_mm2_per_s": 1.1, "isochoric_heat_capacity_MJ_per_m3_K": 2.51, "heat_carriers": {"median_free_path_nm": 45, "median_speed_km_per_s": 3.2, "median_lifetime_ps": 11, "percent_of_heat_capacity_that_carries_half_the_heat": 0.32}, "frequency_below_which_heat_is_carried_cm-1": {"50%": 50, "90%": 150}, "percent_of_heat_by_frequency_cm-1": {"0 to 50": 48, "50 to 75": 25, "75 to 100": 7, "100 to 125": 6, "125 to 150": 4, "150 to 175": 3, "175 to 200": 2, "200 to 225": 1, "over 225": 5}, "percent_of_heat_by_branch": {"1": 20, "2": 26, "3": 22, "4": 4, "5": 5, "6": 1, "7 to 90": 23}, "modes_that_carry_the_most_heat": [{"branch": 3, "at": "q = (0, 1/5, 0)", "equivalent_wavevectors": 2, "frequency_cm-1": 36, "speed_km_per_s": 5.2, "lifetime_ps": 32, "percent_of_heat": 5.4}, {"branch": 3, "at": "q = (1/7, 0, 0)", "equivalent_wavevectors": 2, "frequency_cm-1": 48, "speed_km_per_s": 5.9, "lifetime_ps": 19, "percent_of_heat": 5.2}, {"branch": 3, "at": "q = (1/7, 1/5, 0)", "equivalent_wavevectors": 4, "frequency_cm-1": 63, "speed_km_per_s": 5.3, "lifetime_ps": 12, "percent_of_heat": 4.3}, {"branch": 2, "at": "q = (0, 1/5, 1/3)", "equivalent_wavevectors": 4, "frequency_cm-1": 41, "speed_km_per_s": 3.4, "lifetime_ps": 20, "percent_of_heat": 3.5}, {"branch": 3, "at": "q = (0, 0, 1/3)", "equivalent_wavevectors": 2, "frequency_cm-1": 51, "speed_km_per_s": 4.6, "lifetime_ps": 16, "percent_of_heat": 3.4}, {"branch": 2, "at": "q = (1/7, 0, 0)", "equivalent_wavevectors": 2, "frequency_cm-1": 31, "speed_km_per_s": 3.6, "lifetime_ps": 29, "percent_of_heat": 3.1}, {"branch": 2, "at": "q = (0, 1/5, 0)", "equivalent_wavevectors": 2, "frequency_cm-1": 27, "speed_km_per_s": 3.9, "lifetime_ps": 30, "percent_of_heat": 2.9}, {"branch": 2, "at": "q = (1/7, 1/5, 0)", "equivalent_wavevectors": 4, "frequency_cm-1": 37, "speed_km_per_s": 3.4, "lifetime_ps": 18, "percent_of_heat": 2.7}], "heat_capacity_weighted_anharmonic_linewidth_percent_of_frequency": 2.4, "cubic_forces_at_classical_thermal_displacements_percent_of_harmonic": 17, "four_phonon_percent_of_heat_carrying_phonons_scattering": 10, "tunnelling_percent_of_conductivity": 16}, "structure": {"cell": {"a": 6.071, "b": 10.126, "c": 12.654, "beta": 91.32}, "sites": [["Li", "4i", 0.0936, 0, 0.4177], ["Li", "8j", 0.1299, 0.1829, 0.1818], ["Sr", "4g", 0, 0.3193, 0], ["Sr", "4h", 0, 0.3338, 0.5], ["Sr", "4i", 0.4469, 0, 0.243], ["Ga", "4i", 0.1081, 0, 0.9115], ["Ga", "8j", 0.1515, 0.1626, 0.6879], ["N", "4i", 0.2181, 0, 0.066], ["N", "4i", 0.2486, 0, 0.6096], ["N", "8j", 0.1733, 0.178, 0.3502], ["N", "8j", 0.2027, 0.1593, 0.8429]], "relaxed_in": "r²SCAN", "starting_structure": "a measured one from the Crystallography Open Database"}, "ground_state": {"method": "r²SCAN", "program": "dft", "energy_above_hull_meV_per_atom": 0, "magnetic_order": "none"}, "notes_on_the_results": {"notes": ["The conductivity would be 10% higher without four-phonon scattering, and unchanged in the relaxation-time approximation.", "Our own correction for the longest sound waves, which phono3py's mesh samples poorly, gives 18% of the conductivity.", "The grains' walls are taken to scatter every phonon. The conductivity in grains includes 0.43 W/(m K) of tunnelling, which was calculated again with the walls' scattering added to the modes' widths. The values by axis within one grain include tunnelling.", "Tunnelling isn't calculated again for the mean values without four-phonon scattering and with one isotope of each element, but is held at 0.43 W/(m K).", "By the fitted force constants, the lowest optical mode at Γ is 71 cm⁻¹, moving the atoms mostly along b, with 86% of its kinetic energy on Sr (85% on Sr3) and 10% on Ga; and the lowest mode of the waves that double the cell, at q = (0, 0, 1/2), is 43 cm⁻¹, moving the atoms mostly along b, with 51% of its kinetic energy on Sr (28% on Sr2 and 22% on Sr3), 33% on Ga (30% on Ga2) and 11% on N. A mode can be low because its atoms are heavy, so these shares needn't show which atom is held most loosely.", "A separate calculation of its harmonic spectrum, by frozen waves, found no imaginary mode at its own wavevectors."]}, "run_times": {"this_property": ["Drawing of randomly displaced supercells: 3 s on 4 vCPUs (AMD EPYC).", "r²SCAN single point, 70 runs: from 10 s (120 atoms, 2 k-points) to 89 s (150 atoms, 6 k-points) on 16 vCPUs (Intel Xeon), summing to 29 min.", "r²SCAN single point, 4 runs (90 atoms, 2 k-points): 30 to 31 s each on 4 vCPUs (Intel Xeon), summing to 2.0 min.", "r²SCAN DFPT permittivity and Born charges with their ground state (30 atoms, 42 k-points, further k-points of its own for the field's response): 37 s on 16 vCPUs (AMD EPYC).", "phono3py and FourPhonon, phonon Boltzmann transport with three-phonon scattering and randomly sampled four-phonon processes, after a fit of force constants to given forces (30 atoms, 210 three-phonon q-points): 12 min on 16 vCPUs (AMD EPYC).", "Together these used 11 vCPU-hours."]}}